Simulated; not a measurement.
{"series": "The resistance of grain boundaries in Nb (bcc): symmetric tilt about [1-10]", "what_changes": "the tilt angle, which is 0° on (001). A member keeps its usual name, which may be another description of the same boundary.", "about": "These values are gathered from the members' own records, and the series may have further members that aren't given here. A pair of members is compared in the methods that have both. The methods disagree on it if two put it in opposite orders, each by more than any stated margin, and it's otherwise too close to tell if one is within that margin. Signs are counted likewise. A percentage is null where the mean size is within the margin. Agreement between methods doesn't show that they're right.", "quantities": [{"quantity": "the specific resistance at 300 K, in fΩ m²", "methods_and_checks": ["Landauer transmission from plane-wave DFT, in r²SCAN, PBEsol and LAK (the meta-GGA of Lebeda, Aschebrock and Kümmel), across one flat, ordered boundary that r²SCAN relaxed from potentials' proposals. The resistance leaves out the perfect crystals' ballistic one. This method missed its lab check. As a share of what measured polycrystals show for each boundary crossed, which is itself uncertain by up to twofold, the median resistance of clean coincidence boundaries was about 90% in Al, 20% in Cu and 20% in Ni. Against less certain measurements it was about 50% in Au and 80% in Mo. Aluminium's coherent twin resisted 9 times as much as in its one measurement, in each of two programs. Earlier studies by this method missed too, as real boundaries in bulk metals resisted more than the calculated ones."], "members": [{"member": "Σ51 (1 1 10)[1-10] symmetric tilt boundary, at 16.1°", "r²SCAN": 0.539, "PBEsol": 0.523, "LAK": 0.558}, {"member": "Σ33 (118)[1-10] symmetric tilt boundary, at 20.1°", "r²SCAN": 0.6, "PBEsol": 0.582, "LAK": 0.62}, {"member": "Σ19 (116)[1-10] symmetric tilt boundary, at 26.5°", "r²SCAN": 0.653, "PBEsol": 0.627, "LAK": 0.683}, {"member": "Σ9 (114)[1-10] symmetric tilt boundary, at 38.9°", "note": "Few or none of the search's random starts led straight to this form, so a lower one may well exist.", "r²SCAN": 0.684, "PBEsol": 0.662, "LAK": 0.707}, {"member": "Σ59 (3 3 10)[1-10] symmetric tilt boundary, at 46.0°", "r²SCAN": 0.761, "PBEsol": 0.734, "LAK": 0.79}, {"member": "Σ11 (113)[1-10] symmetric tilt boundary, at 50.5°", "r²SCAN": 0.605, "PBEsol": 0.585, "LAK": 0.624}, {"member": "Σ41 (338)[1-10] symmetric tilt boundary, at 55.9°", "note": "In the transmission's longer slab r²SCAN leaves a force of 0.12 eV/Å on a relaxed atom.", "r²SCAN": 0.634, "PBEsol": 0.607, "LAK": 0.661}, {"member": "Σ3 (112)[1-10] symmetric tilt boundary, at 70.5°", "r²SCAN": 0.351, "PBEsol": 0.344, "LAK": 0.358}, {"member": "Σ57 (558)[1-10] symmetric tilt boundary, at 83.0°", "note": "In the transmission's longer slab r²SCAN leaves a force of 0.11 eV/Å on a relaxed atom.", "r²SCAN": 0.504, "PBEsol": 0.488, "LAK": 0.527}, {"member": "Σ17 (223)[1-10] symmetric tilt boundary, at 86.6°", "note": "In the transmission's longer slab r²SCAN leaves a force of 0.11 eV/Å on a relaxed atom.", "r²SCAN": 0.528, "PBEsol": 0.515, "LAK": 0.545}, {"member": "Σ17 (334)[1-10] symmetric tilt boundary, at 93.4°", "note": "In the transmission's longer slab r²SCAN leaves a force of 0.14 eV/Å on a relaxed atom.", "r²SCAN": 0.518, "PBEsol": 0.512, "LAK": 0.524}, {"member": "Σ43 (556)[1-10] symmetric tilt boundary, at 99.4°", "note": "A lower candidate was set aside, since its grains had distorted to their middles or its relaxation hadn't ended. In the transmission's longer slab r²SCAN leaves a force of 0.11 eV/Å on a relaxed atom.", "r²SCAN": 0.472, "PBEsol": 0.465, "LAK": 0.48}, {"member": "Σ3 (111)[1-10] symmetric tilt boundary, at 109.5°", "note": "In the transmission's longer slab r²SCAN leaves a force of 0.12 eV/Å on a relaxed atom.", "r²SCAN": 0.434, "PBEsol": 0.424, "LAK": 0.449}, {"member": "Σ33 (554)[1-10] symmetric tilt boundary, at 121.0°", "note": "In the transmission's longer slab r²SCAN leaves a force of 0.11 eV/Å on a relaxed atom.", "r²SCAN": 0.533, "PBEsol": 0.516, "LAK": 0.551}, {"member": "Σ11 (332)[1-10] symmetric tilt boundary, at 129.5°", "note": "In the transmission's longer slab r²SCAN leaves a force of 0.11 eV/Å on a relaxed atom.", "r²SCAN": 0.506, "PBEsol": 0.486, "LAK": 0.527}, {"member": "Σ57 (774)[1-10] symmetric tilt boundary, at 136.0°", "note": "In the transmission's longer slab r²SCAN leaves a force of 0.13 eV/Å on a relaxed atom.", "r²SCAN": 0.549, "PBEsol": 0.535, "LAK": 0.563}, {"member": "Σ9 (221)[1-10] symmetric tilt boundary, at 141.1°", "note": "In the transmission's longer slab r²SCAN leaves a force of 0.13 eV/Å on a relaxed atom.", "r²SCAN": 0.539, "PBEsol": 0.513, "LAK": 0.567}, {"member": "Σ27 (552)[1-10] symmetric tilt boundary, at 148.4°", "note": "In the transmission's longer slab r²SCAN leaves a force of 0.11 eV/Å on a relaxed atom.", "r²SCAN": 0.643, "PBEsol": 0.619, "LAK": 0.67}, {"member": "Σ19 (331)[1-10] symmetric tilt boundary, at 153.5°", "r²SCAN": 0.627, "PBEsol": 0.603, "LAK": 0.654}, {"member": "Σ51 (772)[1-10] symmetric tilt boundary, at 157.2°", "r²SCAN": 0.617, "PBEsol": 0.593, "LAK": 0.645}], "agreement": {"margin": 0.02, "all methods": {"on_each_member's_sign": {"agree": 20, "disagree": 0}, "on_each_pair's_order": {"agree": 160, "disagree": 0, "too_close_to_tell": 30}}, "PBEsol against r²SCAN": {"on_each_member's_sign": {"agree": 20, "disagree": 0}, "on_each_pair's_order": {"agree": 162, "disagree": 0, "too_close_to_tell": 28}, "mean_difference": -0.0182, "mean_absolute_difference_as_percent_of_the_mean_size": 3.2, "mean_absolute_difference_in_changes_between_members_as_percent_of_their_mean_size": 7.7}, "LAK against r²SCAN": {"on_each_member's_sign": {"agree": 20, "disagree": 0}, "on_each_pair's_order": {"agree": 163, "disagree": 0, "too_close_to_tell": 27}, "mean_difference": 0.0203, "mean_absolute_difference_as_percent_of_the_mean_size": 3.6, "mean_absolute_difference_in_changes_between_members_as_percent_of_their_mean_size": 8.1}}}]}